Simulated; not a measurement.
{"property": "core-level binding energies and their shifts (XPS)", "surface": "hydroxylated monoclinic HfO₂(-111), with 2.3 terminal OH and 2.3 bridging OH per nm²", "species": "What this step leaves on the surface.", "step": "First ligand exchange, on hydroxylated monoclinic HfO₂(-111), with 2.3 terminal OH and 2.3 bridging OH per nm²: Ru(EtCp)(dmpd) binds at O–H and loses dmpd as Hdmpd", "equation": "O–H* + Ru(EtCp)(dmpd) → O–Ru(EtCp)* + Hdmpd", "notation": "A star marks what is bound to the surface. EtCp is ethylcyclopentadienyl and dmpd is 2,4-dimethylpentadienyl.", "molecules": ["Ru(EtCp)(dmpd), (2,4-dimethylpentadienyl)(ethylcyclopentadienyl)ruthenium (DER)", "Hdmpd, 2,4-dimethyl-1,3-pentadiene"], "structure_from": "r²SCAN+rVV10 in our DFT code relaxed it, after a search with a learned potential. In that functional the step's energy is -0.20 eV, where a negative one is downhill. That doesn't show that the step occurs, and the product may have lower forms.", "series": ["Core levels after a step on several surfaces: Ru(EtCp)(dmpd) binds at X–H and loses dmpd as Hdmpd, changing the surface"], "slab": "The slab was cut from the bulk crystal, with 3 trilayers, of which the lowest is held. Water was split on it, at places that were sought with the learned potential PET-MAD and ranked in r²SCAN+rVV10. Its back has the same ending, which is held too. Here its cell has 78 O, 36 Hf, 20 H, Ru and 7 C in all, on 1.31 nm², which makes 0.76 of the added species per nm². A terminal OH can lean over to bridge two Hf at almost no change of energy, so an adsorbate can move it. On the like face of ZrO₂ every OH is bridging.", "definition": "A binding energy is the energy that takes one electron out of that atom's core shell, with the other electrons relaxed and the nuclei held, as in the main line of an X-ray photoelectron spectrum (XPS). It counts from the clean face's vacuum level, with the substrate's own lines held where they are on the clean face, as spectra are aligned in practice. A measured spectrum counts from the sample's Fermi level, and so lies several eV lower, so it's the distances between the lines here, the substrate's included, that compare with one. A shift is this line less the other, so that a positive one is a higher binding energy. Its initial-state part is the change in the depth of the shell's Kohn–Sham level without a hole, and its final-state part is the rest, which is negative where the hole is better screened. Satellites, multiplets and vibrations are left out.", "method": "Plane-wave PAW DFT in VASP 6.6.1, in r²SCAN, HSE06 and PBEsol, all on that one structure, with a cutoff of 450 eV, real-space projectors, Gaussian smearing of 0.05 eV, the Γ point, and the Coulomb kernel cut off across the vacuum. The PAW files are O, Hf_sv_GW, H, Ru and C. Each energy is the difference of two self-consistent total energies, with and without the hole (ΔSCF). The hole is spherical and has no spin, and the rest of the core is frozen. The runs have no spin. The electron leaves the slab. Our own classical correction turns the thin slab, with a hole in every cell, into a thick solid with one hole. It treats the hole as a charge in a layered dielectric (after Komsa and Pasquarello, Phys. Rev. Lett. 110, 095505, 2013), whose permittivity is the slab's own answer to a field in r²SCAN. With a hole the bands' fillings are held, with few or no empty bands, so VASP's warnings of too few bands and of their order are expected. The energy is minimised until a step gains under 3 meV, or for at most 16 steps (twice, if those still gain over 30), in PBEsol from the ground state's orbitals, and then in each other functional from the last one's. That aims at the state which grows out of the ground state, though where the hole pulls an empty level down, electrons can drift into it. Charges are Bader's, from critic2, and count the hole's own. They're only a rough guide to a shift, since a hole makes its atom's basin swell, and the border between two atoms of one element moves easily. So a species' gain of Bader electrons overstates what the hole draws from the slab, most of all where its atom is bonded to the surface. A bond here is a distance within about 0.4 Å of the sum of two covalent radii.", "scale": "The calculation gives only differences, so each functional is made to match one measured line of each element, which no shift depends on: Ru 3d5/2 at 280 eV from the Fermi level in ruthenium (as given by the X-Ray Data Booklet), with HSE06 made to match r²SCAN on RuCp2 gas instead; C 1s at 290.84 eV in CH4 gas (as given by Wang and Chong, 2025); Hf 4f7/2 at 14.2 eV from the Fermi level in hafnium (as given by the X-Ray Data Booklet), with HSE06 made to match r²SCAN on HfCl4 gas instead; O 1s at 539.9 eV in H2O gas (as given by Ozaki et al., 2016). ", "known_errors": "Our lab check was on OH, water and small molecules on oxides, half of them on TiO₂. r²SCAN missed 14 measured shifts between two lines of one element in one sample by 0.30 eV on average, or 11% of their mean size (HSE06 by 0.31 eV and PBEsol by 0.29 eV), and by 1.1 at most, and had the right sign in 14 of the 14 of 0.2 eV or more. It missed 4 distances between lines of unlike elements by 0.34 eV on average, or 0.16% (HSE06 by 0.26 eV and PBEsol by 0.53 eV), and by 0.5 at most. That met our own marks. It had no case like this one, with such a species on this sort of substrate, so these values' errors may be larger. A transition metal's own line in a compound is less sure: r²SCAN missed 6 measured shifts of Ti, Cr, Fe and Co between gases by 0.45 eV on average, or 18% (HSE06 by 0.30 eV). The scale of Ru and Hf is set in a metallic crystal, and carries over to other materials less well. On such scales r²SCAN's binding energies of gases were off from measurements by -0.1 to +0.1 eV for Sn, -1.2 to -0.3 eV for Ti, -1.1 to -0.3 eV for Cr, +0.3 to +0.4 eV for Fe and +0.2 to +0.9 eV for Co (at most 0.3%), and no other element was tested. A distance between such a line and another element's has that error too, and shifts between like compounds should be surer. On the molecules by which we chose the PAW files, r²SCAN's shifts differed on average from those of all-electron PySCF, whose whole core relaxes, by 0.34 eV for Ru (5%; 3 molecules; 0.07 eV in the final-state part alone), 0.05 eV for C (1%; 10 molecules; 0.03 eV in the final-state part alone), 0.04 eV for Hf (2%; 3 molecules; 0.25 eV in the final-state part alone) and 0.03 eV for O (2%; 8 molecules; 0.05 eV in the final-state part alone). In tests on a few insulators and semiconductors, a line moved by 0.03 eV on average and 0.16 at most with the holes twice as far apart, at the same coverage (21 holes, in PBEsol); by 0.03 eV on average and 0.10 at most with a thicker slab (9 holes, in PBEsol); by 0.01 eV on average and 0.08 at most with a finer k-mesh (15 holes, in PBEsol); by 0.03 eV on average and 0.13 at most with a cutoff of 600 eV and exact projectors (9 holes, in r²SCAN). Between our thin slabs of one compound, the distance of the substrate's own lines from each other varies by up to about 0.4 eV (0.7 in SrTiO₃). No shift of a surface species from a free molecule was checked against measurements, and such a one also has the error of the face's vacuum level. The lines are for this coverage, and include the field of the species in the other cells. In three PBEsol tests outside metals, a quarter of the coverage moved a line by 0.14 to 0.37 eV, or 14 to 27% of the species' change to the vacuum level. A line also depends on its structure: bonds 0.02 Å shorter moved one molecule's Hf 4f by 0.22 eV.", "not_calculated": "The lines of 1 further sort of atom in or beside the species.", "substrate": {"about": "Its own lines are of a hole on one atom near the clean slab's middle, which is only 5 Å under its outermost atoms, moved by their initial-state shifts to the mean of that element's atoms there.", "binding_energy_eV": {"Hf 4f7/2": {"r²SCAN": 21.33, "HSE06": 21.31, "PBEsol": 20.97}, "O 1s": {"r²SCAN": 535.2, "HSE06": 535.2, "PBEsol": 535.35}}, "standard_deviation_of_those_atoms'_levels_in_r²SCAN_eV": {"Hf": 0.05, "O": 0.21}, "electronic_permittivity_in_the_slab's_middle_in_r²SCAN": 4.5, "change_of_the_vacuum_level_from_the_clean_face's_in_r²SCAN_eV": -0.43}, "lines": [{"line": "Ru 3d5/2", "atom": "Ru1", "which_is": "Ru in C7H9Ru, bonded to 5 C, and to 3 O and Hf of the surface", "atoms_like_it_with_itself": 1, "bond_lengths_ang": {"C": [2.14, 2.14, 2.14, 2.14, 2.15], "surface O": [2.1, 2.19, 2.25], "surface Hf": [2.83]}, "height_over_the_clean_face's_outermost_heavy_atom_ang": 0.2, "binding_energy_eV": {"r²SCAN": 285.78, "HSE06": 285.87, "PBEsol": 285.62}, "shifts": [{"from": "free Ru(EtCp)(dmpd)'s Ru bonded to 10 C", "eV": {"r²SCAN": 0.17, "HSE06": 0.25, "PBEsol": 0.08}, "initial-state_part_in_r²SCAN_eV": 0.99, "final-state_part_in_r²SCAN_eV": -0.82}], "in_r²SCAN": {"bader_charge_without_and_with_the_hole_e": [0.71, 0.54], "species'_gain_of_bader_electrons_with_the_hole": 0.46, "correction_for_the_hole's_images_already_included_eV": 2.66}}, {"line": "C 1s", "atom": "C2", "which_is": "C in C7H9Ru, bonded to H, 2 C and Ru", "atoms_like_it_with_itself": 4, "bond_lengths_ang": {"H": [1.08], "C": [1.42, 1.44], "Ru": [2.14]}, "height_over_the_clean_face's_outermost_heavy_atom_ang": 1.6, "binding_energy_eV": {"r²SCAN": 289.77, "HSE06": 289.89, "PBEsol": 289.82}, "shifts": [{"from": "free Ru(EtCp)(dmpd)'s C bonded to H, 2 C and Ru (the mean of 4 such atoms, at 289.85 eV in r²SCAN, which lie from 289.78 to 289.94)", "eV": {"r²SCAN": -0.08, "HSE06": -0.04, "PBEsol": -0.16}, "initial-state_part_in_r²SCAN_eV": 0.8, "final-state_part_in_r²SCAN_eV": -0.88}], "in_r²SCAN": {"bader_charge_without_and_with_the_hole_e": [-0.12, -1.2], "species'_gain_of_bader_electrons_with_the_hole": 0.29, "range_of_the_like_atoms'_initial-state_shifts_from_this_one_eV": [-0.06, 0.13], "correction_for_the_hole's_images_already_included_eV": 2.67}}, {"line": "C 1s", "atom": "C3", "which_is": "C in C7H9Ru, bonded to 3 C and Ru", "atoms_like_it_with_itself": 1, "bond_lengths_ang": {"C": [1.43, 1.44, 1.5], "Ru": [2.14]}, "height_over_the_clean_face's_outermost_heavy_atom_ang": 2.2, "binding_energy_eV": {"r²SCAN": 290.19, "HSE06": 290.33, "PBEsol": 290.27}, "shifts": [{"from": "free Ru(EtCp)(dmpd)'s C bonded to 3 C and Ru (the one at 290.13 eV in r²SCAN, 1.42, 1.43, 1.50 and 2.23 Å from its heavy neighbours)", "eV": {"r²SCAN": 0.06, "HSE06": 0.11, "PBEsol": -0.02}, "initial-state_part_in_r²SCAN_eV": 0.93, "final-state_part_in_r²SCAN_eV": -0.87}], "in_r²SCAN": {"bader_charge_without_and_with_the_hole_e": [-0.1, -1.14], "species'_gain_of_bader_electrons_with_the_hole": 0.29, "correction_for_the_hole's_images_already_included_eV": 2.73}}, {"line": "C 1s", "atom": "C4", "which_is": "C in C7H9Ru, bonded to 3 H and C", "atoms_like_it_with_itself": 1, "bond_lengths_ang": {"H": [1.09, 1.09, 1.09], "C": [1.52]}, "height_over_the_clean_face's_outermost_heavy_atom_ang": 2.2, "binding_energy_eV": {"r²SCAN": 289.83, "HSE06": 289.86, "PBEsol": 289.8}, "shifts": [{"from": "free Ru(EtCp)(dmpd)'s C bonded to 3 H and C (the one at 290.23 eV in r²SCAN, 1.52 Å from its heavy neighbour)", "eV": {"r²SCAN": -0.4, "HSE06": -0.37, "PBEsol": -0.45}, "initial-state_part_in_r²SCAN_eV": 0.43, "final-state_part_in_r²SCAN_eV": -0.83}], "in_r²SCAN": {"bader_charge_without_and_with_the_hole_e": [-0.02, -1.11], "species'_gain_of_bader_electrons_with_the_hole": 0.13, "correction_for_the_hole's_images_already_included_eV": 2.88}}, {"line": "C 1s", "atom": "C5", "which_is": "C in C7H9Ru, bonded to 2 H and 2 C", "atoms_like_it_with_itself": 1, "bond_lengths_ang": {"H": [1.09, 1.1], "C": [1.5, 1.52]}, "height_over_the_clean_face's_outermost_heavy_atom_ang": 2.6, "binding_energy_eV": {"r²SCAN": 290.27, "HSE06": 290.31, "PBEsol": 290.25}, "shifts": [{"from": "free Ru(EtCp)(dmpd)'s C bonded to 2 H and 2 C", "eV": {"r²SCAN": -0.24, "HSE06": -0.22, "PBEsol": -0.3}, "initial-state_part_in_r²SCAN_eV": 0.59, "final-state_part_in_r²SCAN_eV": -0.83}], "in_r²SCAN": {"bader_charge_without_and_with_the_hole_e": [0.05, -1.07], "species'_gain_of_bader_electrons_with_the_hole": 0.18, "correction_for_the_hole's_images_already_included_eV": 2.89}}, {"line": "Hf 4f7/2", "atom": "Hf6", "which_is": "surface Hf bonded to 6 O, and to Ru of the species", "atoms_like_it_with_itself": 1, "bond_lengths_ang": {"O": [2.0, 2.05, 2.1, 2.14, 2.2, 2.21], "species Ru": [2.83]}, "height_over_the_clean_face's_outermost_heavy_atom_ang": -1.9, "binding_energy_eV": {"r²SCAN": 20.97, "HSE06": 21.0, "PBEsol": 20.65}, "shifts": [{"from": "the substrate's own line", "eV": {"r²SCAN": -0.35, "HSE06": -0.31, "PBEsol": -0.32}, "initial-state_part_in_r²SCAN_eV": -0.24, "final-state_part_in_r²SCAN_eV": -0.11}], "in_r²SCAN": {"bader_charge_without_and_with_the_hole_e": [2.55, 2.63], "correction_for_the_hole's_images_already_included_eV": 2.4}}, {"line": "O 1s", "atom": "O7", "which_is": "surface O bonded to 3 Hf, and to Ru of the species", "atoms_like_it_with_itself": 2, "bond_lengths_ang": {"Hf": [2.18, 2.21, 2.27], "species Ru": [2.19]}, "height_over_the_clean_face's_outermost_heavy_atom_ang": -1.4, "binding_energy_eV": {"r²SCAN": 535.11, "HSE06": 535.12, "PBEsol": 535.3}, "shifts": [{"from": "the substrate's own line", "eV": {"r²SCAN": -0.1, "HSE06": -0.07, "PBEsol": -0.05}, "initial-state_part_in_r²SCAN_eV": 0.12, "final-state_part_in_r²SCAN_eV": -0.22}], "in_r²SCAN": {"bader_charge_without_and_with_the_hole_e": [-1.31, -0.82], "range_of_the_like_atoms'_initial-state_shifts_from_this_one_eV": [0.0, 0.19], "correction_for_the_hole's_images_already_included_eV": 2.44}}, {"line": "O 1s", "atom": "O8", "which_is": "surface O bonded to 2 Hf, and to Ru of the species", "atoms_like_it_with_itself": 1, "bond_lengths_ang": {"Hf": [2.05, 2.06], "species Ru": [2.1]}, "height_over_the_clean_face's_outermost_heavy_atom_ang": -0.7, "binding_energy_eV": {"r²SCAN": 534.78, "HSE06": 534.76, "PBEsol": 535.0}, "shifts": [{"from": "the substrate's own line", "eV": {"r²SCAN": -0.42, "HSE06": -0.44, "PBEsol": -0.35}, "initial-state_part_in_r²SCAN_eV": -0.26, "final-state_part_in_r²SCAN_eV": -0.16}], "in_r²SCAN": {"bader_charge_without_and_with_the_hole_e": [-1.21, -0.76], "correction_for_the_hole's_images_already_included_eV": 2.47}}, {"line": "O 1s", "atom": "O9", "which_is": "surface O bonded to H and 2 Hf", "atoms_like_it_with_itself": 1, "bond_lengths_ang": {"H": [0.96], "Hf": [2.18, 2.31]}, "height_over_the_clean_face's_outermost_heavy_atom_ang": -0.3, "binding_energy_eV": {"r²SCAN": 536.3, "HSE06": 536.3, "PBEsol": 536.33}, "shifts": [{"from": "the substrate's own line", "eV": {"r²SCAN": 1.1, "HSE06": 1.11, "PBEsol": 0.99}, "initial-state_part_in_r²SCAN_eV": 0.16, "final-state_part_in_r²SCAN_eV": 0.94}], "in_r²SCAN": {"bader_charge_without_and_with_the_hole_e": [-1.3, -0.81], "correction_for_the_hole's_images_already_included_eV": 2.45}}], "agreement_of_the_functionals": {"shifts_whose_sign_they_agree_on": 5, "shifts_whose_sign_they_disagree_on": 0, "other_shifts_within_0.1_eV_of_zero_in_one_or_more": 4, "their_mean_span": "0.10 eV, or 30% of the shifts' mean size"}, "clean_face's_top_atoms'_binding_energies_in_r²SCAN_eV": ["O bonded to H and Hf, 0.0 Å deep: 535.96", "Hf bonded to 7 O, 1.9 Å deep: 21.28", "Hf bonded to 7 O, 2.2 Å deep: 21.59", "O bonded to H and 2 Hf, 0.6 Å deep: 536.22", "O bonded to 3 Hf, 1.3 Å deep: 534.75", "O bonded to 3 Hf, 1.2 Å deep: 535.15", "Hf bonded to 6 O, 1.9 Å deep: 21.52", "O bonded to 4 Hf, 2.8 Å deep: 535.51", "O bonded to 3 Hf, 2.0 Å deep: 534.75", "O bonded to 3 Hf, 1.7 Å deep: 535.11", "O bonded to 3 Hf, 3.2 Å deep: 535.19"], "structure": {"about": "In Å, with z along the outward normal. The atoms with lines are numbered, and the rest of the species and the slab's nearest atoms follow.", "cell_ang": [[11.87, 0.0, 0.0], [-4.945, 11.033, 0.0], [0.0, 0.0, 25.0]], "atoms": ["Ru1 0.00 0.00 0.00", "C2 -0.06 -1.66 1.35", "C3 0.57 0.47 2.01", "C4 2.86 1.58 1.98", "C5 1.38 1.68 2.35", "Hf6 -1.13 -1.52 -2.10", "O7 -1.41 0.60 -1.57", "O8 1.04 1.60 -0.88", "O9 -3.24 -5.32 -0.48", "C 1.07 -0.83 1.66", "C -0.86 0.44 1.90", "C -1.25 -0.89 1.51", "H 2.10 -1.13 1.64", "H 0.93 2.54 1.85", "H 1.28 1.86 3.43", "H 2.97 1.37 0.92", "H 3.37 2.52 2.20", "H 3.35 0.79 2.54", "H -1.52 1.27 2.14", "H -2.25 -1.26 1.38", "H 0.00 -2.69 1.04", "H -3.67 -4.56 -0.08", "O -1.03 -1.70 -4.09", "Hf -0.48 2.55 -1.87", "O -2.37 -2.96 -1.34", "H -2.91 0.32 0.24", "Hf 2.16 0.76 -2.39", "O -0.01 -3.30 -2.07", "O 0.89 -0.87 -1.87", "Hf -4.14 -6.32 -2.19", "O -3.13 -0.99 -2.86", "Hf -3.57 0.96 -2.15", "Hf -1.34 -4.91 -1.73", "O 1.83 -3.42 -0.19", "O -2.12 -6.91 -1.76", "O 0.47 1.75 -3.40", "O 3.97 0.64 -1.36", "O -2.35 2.54 -3.00", "O -2.97 -4.76 -3.09", "O -3.75 0.37 -0.22", "O -6.09 -6.85 -1.78", "O -5.34 -4.51 -2.11", "H 2.68 -3.50 0.25", "H 0.96 -4.94 -0.39", "H -4.63 -1.23 -0.45"]}, "run_times": ["the ground state of a slab in VASP, in PBEsol and then r²SCAN and then HSE06, with its answer to a field (142 atoms): 4,736 s on 16 vCPUs (AMD EPYC).", "a core hole of a slab in VASP, in PBEsol and then r²SCAN and then HSE06, 9 runs (142 atoms): 1,948 to 3,651 s each on 16 vCPUs (AMD EPYC, Intel Xeon)."]}